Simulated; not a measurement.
{"formula": "Ti9Zn2Al", "space_group": "P4/mmm", "property": "magnetic ground state among collinear orders", "method": {"name": "r²SCAN", "program": "dft", "known_error": "On metals with no moment on V to Ni or in an f shell in our tests, it told rightly whether a magnet has a net moment or is an antiferromagnet in 4 of 7, gave moments to 7 of 18 that have no magnetic order, and made weak magnets' moments several times too large. Its competing phases and elements may have used any of our builds. Put on one zero, their energies agreed within 0.13 meV per atom in nine of ten, but about one magnetic run in fifty ended in another state."}, "notes": ["The moments are spins alone, and a site's is that within a sphere whose radius is about 0.4 of its atom's shortest bond.", "A label such as Ti2 counts that element's sites, in the structure's order."], "caution": "Some of these results are doubtful; see the notes after them.", "structure": {"cell": {"a": 4.025, "c": 12.034}, "sites": [["Ti", "1a", 0, 0, 0], ["Ti", "2e", 0, 0.5, 0.5], ["Ti", "2g", 0, 0, 0.336], ["Ti", "4i", 0, 0.5, 0.1678], ["Zn", "2h", 0.5, 0.5, 0.3348], ["Al", "1c", 0.5, 0.5, 0]], "relaxed_in": "r²SCAN", "starting_structure": "a calculated one from the Alexandria database"}, "values": {"magnetic_order": "antiferromagnetic", "kind_of_order_is_decided_in_this_method": true, "net_moment_μB_per_formula_unit": 0.0, "site_moments_μB": {"Ti2": [0.54, -0.54], "Ti4": [0.38, -0.38]}, "list_of_orders": [{"order": "the ground state's order (spins opposed in all of the Ti2–Ti2 pairs at 2.84 Å and all of the Ti4–Ti4 pairs at 2.84 Å)", "energy_meV_per_magnetic_atom": -4.7}, {"order": "spins opposed in none of the Ti2–Ti2 pairs at 2.84 Å and all of the Ti4–Ti4 pairs at 2.84 Å", "energy_meV_per_magnetic_atom": -2.9}, {"order": "no moments", "energy_meV_per_magnetic_atom": 0}]}, "ground_state": {"method": "r²SCAN", "program": "dft", "energy_above_hull_meV_per_atom": 24}, "notes_on_the_results": {"notes": ["By their coarse meshes of k-points, the list's energies can be several meV off.", "Spins are opposed in all of the Ti2–Ti2 pairs at 2.85 Å and in all of the Ti4–Ti4 pairs at 2.85 Å. DFT often gives a metal weak moments that the real one lacks, so this one's may not be real.", "This is the lowest state found from 11 collinear starts. The list's distances and energies, per magnetic atom, are from rougher runs with fewer k-points, on the structure relaxed from parallel spins. With the two compared states relaxed and with the full k-points, this state lies 5.1 meV per magnetic atom below the state without moments. The atoms that count as magnetic here are 2/3 of the Ti."]}}